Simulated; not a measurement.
{"property": "XPS core-level shifts at a defect", "host": "4H-SiC", "formula": "SiC", "space_group": "P6_3mc", "defect": "Cl on a site of C next to an interstitial O", "symbol": "Cl_C–O_i(+3)", "charge": 3, "series": ["Core-level shifts of Cl in 4H-SiC", "Core-level shifts of O in 4H-SiC", "Core-level shifts of the host's atoms around a guest on a site of C next to an interstitial O in 4H-SiC"], "method": "Every value is calculated by DFT, and not measured, in the plane-wave PAW program VASP 6.6.1. The cell has 160 sites, on a lattice from r²SCAN in our DFT code, with one mean-value k-point, a cutoff of 410 eV and the PAW files C, Cl_GW, O and Si_GW. The start is the lowest state of this charge in an earlier search of many sites, shapes and spins, in r²SCAN and HSE06, and in further HSE06 relaxations that bettered it. Its relaxation is in the meta-GGA r²SCAN, as a closed shell. That state's bonds, charges and core levels are used to choose at most three atoms, within 5.5 Å of the defect. On that structure, r²SCAN, the screened hybrid HSE06 and the GGA PBEsol give each one's binding energy as the difference of two total energies (ΔSCF), without and with a whole core hole. Its electron leaves the cell, the valence electrons relax, and the atoms and the other core electrons are held. The hole has no spin, and there is no spin–orbit coupling. Such an energy holds a constant of the PAW file, so only its shift is given, from a reference in the same supercell. Our own code aligns each cell with the perfect one by its far atoms' core levels, and takes out the potential of a charged defect's images, as Kumagai and Oba's point charges (Phys. Rev. B 89, 195205) in the crystal's calculated static permittivity. Bader charges are from critic2, with the smooth valence density summed in the whole density's basins, so they can differ from all-electron ones. The warm-ups start from neutral atoms' density, which in a charged cell draws a harmless warning from VASP's mixer (BRMIX).", "definitions": "A positive shift is to a higher binding energy. It's that between two peaks of one sample, with one Fermi level, in the limit of few defects. A defect that moves the Fermi level also moves all the peaks together, which isn't counted. A charged defect's own potential is counted, with no screening by free carriers or by a nearby defect of the other sign. The initial-state part is from the Kohn–Sham core level in the ground state, and the screening part is the rest, which is negative where the electrons screen the hole better than at the reference. The final state is the one that an SCF with a closed shell reached, and there are no satellites, widths or intensities. Few atoms lie beside a dilute defect, so a shift doesn't show that its peak could be seen. A small v is a vacancy.", "lab_check": "This method missed its lab check, whose mark was a mean miss of 25%. On 36 shifts of a host's atom with one or two known bonds changed, r²SCAN's mean miss was 0.63 eV, or 56% of the measured shifts' mean size (59% in HSE06 and 52% in PBEsol). Of the 34 that were measured at 0.3 eV or more, it gave 33 the right sign and 1 almost no shift, but it gave the smaller shift of Si–H in silicon the wrong sign. All are lines of O, C, Si, Ge or As, so no metal's line was checked, and none was measured at a lone defect in a bulk crystal. They are of the same bond at a surface, at an interface or in a film, where its strain, screening and charge differ. Our shift was too large in 13 of the 14 where our defect was charged (mostly O–H), and too small in 15 of the 22 where it was neutral. On 6 shifts between two forms of a guest, mostly in heavily doped or implanted samples, r²SCAN's mean miss was 2.55 eV (89%), with every sign right. Most of that miss is from two shifts in SiO₂ between forms of opposite charge, which it made about 2.5 times too large.", "known_error": "In our tests in r²SCAN, a cell about twice as large moved 35 shifts at 16 charged defects by a mean 0.02 eV (1.5% of their mean size) and at most 0.08, and 12 shifts at 6 neutral ones by a mean 0.04 eV (6%) and at most 0.15, at a deep defect in silicon. A cutoff of 600 eV with harder PAW files for the light elements moved 20 shifts by a mean 0.01 eV (0.7%). Like atoms' core levels in the perfect cells differ by up to 0.04 eV, and mostly by under 0.01, so a shift of under 0.1 eV means little. Searching 61 defects again, with three times the random moves, found a lower state at 7 of their 183 stable charges (4%).", "notes": ["The two parts aren't bonded to each other, but lie on opposite sides of one Si."], "lines": [{"line": "Cl 2p", "atom": "Cl1", "which": "the defect's own Cl", "neighbours_in_r²SCAN": "4 Si at 2.27 to 2.49 Å", "Bader_charge_in_r²SCAN_e": -0.9, "against": "the line of Cl_C(+3) in the same crystal", "shift_eV": {"r²SCAN": -0.21, "HSE06": -0.21, "PBEsol": -0.19}, "agreement_between_methods": "The three methods agree on the sign. They span 0.02 eV, or 10% of their mean size.", "parts_in_r²SCAN_eV": {"initial_state": -0.23, "screening": 0.02}, "alignment_and_images_included_in_r²SCAN_eV": 0.0, "reference_sites_in_r²SCAN": [{"neighbours": "4 Si at 2.28 to 2.38 Å", "Bader_charge_e": -0.92}]}, {"line": "O 1s", "atom": "O2", "which": "the defect's own O", "neighbours_in_r²SCAN": "1 C at 1.44 Å and 2 Si at 1.64 to 1.75 Å", "Bader_charge_in_r²SCAN_e": -1.53, "against": "the line of O_C(+2) in the same crystal", "shift_eV": {"r²SCAN": 0.22, "HSE06": 0.23, "PBEsol": 0.38}, "agreement_between_methods": "The three methods agree on the sign. They span 0.16 eV, or 58% of their mean size.", "parts_in_r²SCAN_eV": {"initial_state": -0.65, "screening": 0.87}, "alignment_and_images_included_in_r²SCAN_eV": 0.4, "reference_sites_in_r²SCAN": [{"neighbours": "4 Si at 2.00 to 2.02 Å", "Bader_charge_e": -1.66}]}, {"line": "C 1s", "atom": "C3", "which": "the C whose bonds the defect changes most, or one of several such, which is on or near a site of its own, 1.4 Å from the nearest part of the defect", "neighbours_in_r²SCAN": "1 O at 1.44 Å and 3 Si at 1.87 to 1.88 Å", "Bader_charge_in_r²SCAN_e": -1.48, "against": "the line of C on the same kind of site in the perfect crystal", "shift_eV": {"r²SCAN": 2.37, "HSE06": 2.39, "PBEsol": 2.31}, "shift_from_the_mean_line_of_all_its_sites_eV": {"r²SCAN": 2.4, "HSE06": 2.42, "PBEsol": 2.33}, "agreement_between_methods": "The three methods agree on the sign. They span 0.08 eV, or 3% of their mean size.", "parts_in_r²SCAN_eV": {"initial_state": 2.13, "screening": 0.24}, "alignment_and_images_included_in_r²SCAN_eV": 1.03, "reference_sites_in_r²SCAN": [{"share": 0.5, "neighbours": "4 Si at 1.88 to 1.90 Å", "Bader_charge_e": -2.73, "shift_from_the_mean_eV": -0.03}, {"is_this_atom's": true, "share": 0.5, "neighbours": "4 Si at 1.89 Å", "Bader_charge_e": -2.73, "shift_from_the_mean_eV": 0.03}]}], "structure_in_r²SCAN": {"shape": "One Cl lies on a 4-fold site of C, with 4 Si at 2.27 to 2.49 Å. One O lies between the sites, with 1 C at 1.44 Å and 2 Si at 1.64 to 1.75 Å. Those two atoms are 4.22 Å apart. Of the host's other atoms, these have drawn apart: Si–C from 1.89 to 2.88 Å. The site of C that holds Cl is of kind 2 of 2, which has 4 Si at 1.89 Å in the perfect crystal.", "largest_force_eV_per_Å": 0.02, "triplet_above_the_closed_shell_at_this_structure_and_k_point_eV": 2.58, "nearest_and_most_shifted_atoms": {"columns": "atom, x, y and z (Å from the defect's middle), Bader charge (e), and initial-state shift (eV; C 1s, Cl 2p, O 1s and Si 2p) from its own site in the perfect crystal, or for one of the defect's own atoms from its reference", "rows": ["Cl1 0.265 0.154 2.086 -0.90 -0.23", "O2 -0.265 -0.153 -2.086 -1.53 -0.65", "C3 0.675 0.391 -3.026 -1.48 +2.13", "Si4 -1.688 -0.973 -2.104 +2.83 +1.37", "Si5 0.167 0.098 -0.404 +2.78 +1.92", "Si6 -1.562 1.217 2.915 +2.71 +1.96", "Si7 0.273 -1.962 2.913 +2.71 +1.96", "Si8 2.110 1.217 2.903 +2.71 +1.94", "C9 -1.453 -0.838 -0.231 -2.71 +0.91", "Si10 2.040 -0.713 -2.343 +2.75 +0.85", "Si11 0.399 2.125 -2.344 +2.75 +0.84", "C12 1.828 -0.727 -0.435 -2.69 +1.29", "C13 0.282 1.948 -0.435 -2.70 +1.29", "C14 -1.324 -2.576 -2.879 -2.75 +0.90", "C15 -2.895 0.141 -2.879 -2.75 +0.88", "Si16 0.320 0.187 -4.845 +2.75 +0.70", "C17 1.828 -2.508 2.140 -2.72 +1.32", "C18 -1.260 2.837 2.142 -2.72 +1.32"]}, "references": {"Cl_C(+3)": "One Cl lies on a 4-fold site of C, with 4 Si at 2.28 to 2.38 Å. The site of C that holds Cl is of kind 2 of 2, which has 4 Si at 1.89 Å in the perfect crystal.", "O_C(+2)": "One O lies on a 4-fold site of C, with 4 Si at 2.00 to 2.02 Å. The site of C that holds O is of kind 1 of 2, which has 4 Si at 1.88 to 1.90 Å in the perfect crystal."}, "primitive_cell_Å": ["3.0779 0.0000 0.0000", "-1.5390 2.6655 0.0000", "0.0000 0.0000 10.0772"], "supercell_matrix": [[0, 4, 0], [2, -1, -1], [-5, -2, 0]], "nearest_image_Å": 12.3}, "run_times": ["r²SCAN relaxation in VASP, with core levels and a triplet's single point, 3 runs (160 to 161 atoms): 345 to 726 s each on 16 vCPUs (AMD EPYC, Intel Xeon).", "r²SCAN relaxation of the perfect cell in VASP, with core levels and Bader charges (160 atoms): 369 s on 16 vCPUs (AMD EPYC).", "r²SCAN single point in VASP, and its Bader charges in critic2, 4 runs (160 to 161 atoms): 228 to 310 s each on 16 vCPUs (AMD EPYC, Intel Xeon).", "r²SCAN single points without a core hole and with each, in VASP, from a semilocal warm-up, 4 runs (160 to 161 atoms): 379 to 769 s each on 16 vCPUs (AMD EPYC, Intel Xeon).", "HSE06 single point without a core hole, in VASP, from a semilocal warm-up, 4 runs (160 to 161 atoms): 468 to 722 s each on 16 vCPUs (AMD EPYC, Intel Xeon).", "HSE06 single point with a core hole, in VASP, from a semilocal warm-up, 7 runs (160 to 161 atoms): 338 to 757 s each on 16 vCPUs (AMD EPYC, Intel Xeon).", "PBEsol single points without a core hole and with each, in VASP, from a semilocal warm-up, 4 runs (160 to 161 atoms): 113 to 249 s each on 16 vCPUs (AMD EPYC, Intel Xeon).", "PBEsol single point without a core hole, in VASP, from a semilocal warm-up (160 atoms): 72 s on 16 vCPUs (AMD EPYC)."]}